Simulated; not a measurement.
{"material": "amorphous Be₀.₆Tb₀.₄O₁.₂ on GaN", "family": "amorphous insulators on GaN and silicon carbide", "design": {"channel": "GaN", "host": "Be", "guest": "Tb", "share": 0.4, "nitrogen": 0}, "what": "one cell of amorphous Be₀.₆Tb₀.₄O₁.₂", "formula": "Be33Tb22O66", "method": "Quenched from the melt with the learned potential PET-MAD, which also gave the vibrations, and relaxed with its cell in r²SCAN (our DFT code). The gap with vibrations is from one snapshot, so its difference from the gap at rest is noisy. A gap is at Γ. It passes over one filled level for every 20 anions, and up to as many empty ones that are spread over fewer than ten atoms. The optical permittivity is from r²SCAN in VASP.", "check_against_measurements": {"summary": "Barriers for holes were compared with 18 photoemission values from three groups, mostly of simple oxides on GaN. A change of insulator within one group's values was 0.63 eV off, against 1.03 eV for predicting no change, but among the metal oxides alone it was hardly better than predicting no change. Barriers for electrons failed the same check (1.6 eV off, no better than no change), and oxynitrides, the interface's own dipole and the other properties are unchecked.", "properties": {"barrier for holes": {"bar": "missed, with an error in a change of 0.63 eV, where 0.5 was allowed and predicting no change gives 1.03", "least_change_taken_as_resolved": "0.65 eV"}}, "failed": {"barrier for electrons": "an error in a change of 1.63 eV, against a bar of 0.50 and 1.60 for predicting no change"}}, "known_limit": "Against 12 measured cases on GaN and SiC, ten of this method's conduction edges were within about 0.8 eV, as often high as low. MgO's was about 3 eV too low, and that of an oxide of Al and Ti 1.5 eV too high. So a change in the barrier for electrons between insulators was no better than predicting none. Where our DFT code holds a lanthanide's 4f shell in the core, it uses pslibrary's PAW files with an added f projector. That projector was set by agreement with VASP, so a repeat in VASP isn't wholly independent.", "caveats": ["The learned potential treated Tb as Y. DFT has Tb with its 4f shell in the core, so the edges leave out any 4f levels.", "By our own rule, a cell is partly crystallised if its cations' strongest Bragg peak is over half a perfect crystal's. Glassy ones have 0.15 to 0.4 of it, and some lie between.", "The hybrid's gaps of these glasses can miss those of real films by about 2 eV either way. Silica's is 9.9 eV against a measured 8.9 (Afanas'ev and Stesmans, 2000), and MgO's barriers on GaN are 2.3 eV for holes and 0.1 for electrons, against a measured 1.2 and 2.8 (Supardan and colleagues, 2019)."], "quench_ps": 13.8, "partly_crystallised": false, "density_g_cm3": 5.952, "optical_permittivity_zz": 3.45, "gap_ev": {"r2scan": 4.481, "hse06": 5.539, "dielectric_dependent_pbe0": 6.654, "dielectric_dependent_pbe0_with_vibrations": 6.482}, "cations": {"Be": {"anions_around": 3.576, "median_bond_angstrom": 1.605}, "Tb": {"anions_around": 7.0, "median_bond_angstrom": 2.342}}, "largest_force_left_ev_angstrom": 0.026, "structure_from_learned_potential": {"lattice_angstrom": [[11.041, 0.0, 0.0], [0.0, 11.041, 0.0], [0.0, 0.0, 11.041]], "sites_fractional": [["Tb", 0.2292, 0.6196, 0.2182], ["Be", 0.9742, 0.3599, 0.1295], ["Tb", 0.4907, 0.1948, 0.1151], ["Be", 0.1992, 0.2252, 0.7755], ["Tb", 0.2476, 0.3484, 0.0152], ["O", 0.4173, 0.7852, 0.5084], ["O", 0.2388, 0.5651, 0.0007], ["O", 0.3651, 0.324, 0.4095], ["Tb", 0.7521, 0.8231, 0.4283], ["Be", 0.8721, 0.3122, 0.7389], ["O", 0.8804, 0.8477, 0.2629], ["Be", 0.973, 0.1516, 0.1397], ["O", 0.4065, 0.8938, 0.7676], ["O", 0.6782, 0.9275, 0.1315], ["Tb", 0.0841, 0.5573, 0.8657], ["Be", 0.096, 0.1627, 0.5693], ["O", 0.0936, 0.7955, 0.1674], ["Be", 0.5587, 0.9463, 0.0611], ["O", 0.0189, 0.259, 0.2317], ["Be", 0.373, 0.3973, 0.2918], ["O", 0.7553, 0.685, 0.0242], ["O", 0.4747, 0.0008, 0.1585], ["O", 0.2918, 0.1782, 0.1405], ["Tb", 0.709, 0.3816, 0.2364], ["O", 0.3996, 0.6881, 0.8638], ["O", 0.6525, 0.5836, 0.2636], ["Tb", 0.2079, 0.2287, 0.3151], ["O", 0.929, 0.4059, 0.8318], ["Tb", 0.5989, 0.7247, 0.1252], ["O", 0.1464, 0.7625, 0.563], ["O", 0.4537, 0.5971, 0.0848], ["Tb", 0.9192, 0.6704, 0.1691], ["Be", 0.5062, 0.4624, 0.0834], ["O", 0.8505, 0.6185, 0.3838], ["O", 0.8145, 0.2152, 0.386], ["O", 0.7963, 0.3507, 0.6269], ["O", 0.245, 0.0808, 0.7681], ["O", 0.3089, 0.8177, 0.2955], ["Be", 0.5093, 0.6796, 0.5239], ["Tb", 0.5063, 0.1792, 0.4493], ["O", 0.0853, 0.9569, 0.3526], ["Tb", 0.3059, 0.711, 0.6932], ["Tb", 0.7999, 0.0929, 0.9726], ["Be", 0.8478, 0.776, 0.9541], ["Be", 0.3553, 0.5791, 0.4579], ["Tb", 0.2456, 0.9103, 0.4652], ["Be", 0.4181, 0.2548, 0.7599], ["Be", 0.826, 0.9346, 0.1564], ["Tb", 0.2919, 0.3975, 0.6069], ["O", 0.1501, 0.2614, 0.6411], ["O", 0.7427, 0.8314, 0.623], ["Tb", 0.617, 0.8307, 0.7872], ["O", 0.054, 0.5833, 0.2963], ["Be", 0.9562, 0.2593, 0.3686], ["O", 0.4511, 0.3584, 0.0015], ["O", 0.5263, 0.8504, 0.9713], ["Be", 0.4331, 0.7754, 0.3548], ["Be", 0.746, 0.1257, 0.2803], ["O", 0.6369, 0.2027, 0.9802], ["O", 0.6378, 0.3854, 0.8198], ["O", 0.2592, 0.413, 0.2162], ["O", 0.4817, 0.2998, 0.6352], ["Be", 0.9338, 0.4994, 0.3234], ["Be", 0.0636, 0.7492, 0.6773], ["O", 0.8335, 0.8068, 0.8191], ["Be", 0.5948, 0.3424, 0.9501], ["Be", 0.8125, 0.3519, 0.4844], ["O", 0.5618, 0.8196, 0.3065], ["O", 0.4333, 0.5682, 0.5811], ["O", 0.0881, 0.0211, 0.5984], ["O", 0.0327, 0.0084, 0.8369], ["Tb", 0.0484, 0.5785, 0.5088], ["O", 0.6824, 0.0133, 0.3547], ["Tb", 0.6298, 0.4743, 0.6312], ["O", 0.181, 0.5414, 0.6911], ["Be", 0.1277, 0.0218, 0.7339], ["Be", 0.0062, 0.0289, 0.453], ["O", 0.6172, 0.2053, 0.2625], ["Tb", 0.6479, 0.189, 0.7417], ["Tb", 0.2677, 0.9675, 0.1611], ["O", 0.3359, 0.079, 0.4019], ["O", 0.7072, 0.6232, 0.7478], ["Be", 0.5956, 0.95, 0.2561], ["O", 0.9447, 0.3991, 0.4269], ["Be", 0.5214, 0.5451, 0.2803], ["Be", 0.7143, 0.573, 0.4005], ["O", 0.4192, 0.6169, 0.3392], ["Be", 0.022, 0.8738, 0.2625], ["O", 0.6612, 0.1176, 0.5613], ["Be", 0.7618, 0.0879, 0.4658], ["O", 0.1102, 0.234, 0.8931], ["O", 0.232, 0.5291, 0.4529], ["O", 0.8514, 0.1783, 0.78], ["O", 0.9695, 0.6759, 0.971], ["Be", 0.3657, 0.6145, 0.9746], ["O", 0.8817, 0.8962, 0.0279], ["O", 0.6386, 0.6511, 0.4961], ["Be", 0.8162, 0.7198, 0.7039], ["O", 0.0579, 0.418, 0.0261], ["O", 0.9461, 0.6771, 0.6558], ["O", 0.0478, 0.1727, 0.441], ["O", 0.8451, 0.082, 0.1795], ["Tb", 0.0785, 0.8543, 0.9671], ["O", 0.0748, 0.059, 0.0696], ["O", 0.6972, 0.0047, 0.8154], ["O", 0.9141, 0.2486, 0.0335], ["Be", 0.0787, 0.1052, 0.9368], ["O", 0.4657, 0.1337, 0.8035], ["O", 0.886, 0.4593, 0.1916], ["Be", 0.391, 0.8328, 0.9078], ["O", 0.4976, 0.4159, 0.2304], ["Tb", 0.7688, 0.5183, 0.9057], ["O", 0.1336, 0.7607, 0.7967], ["Be", 0.3744, 0.0315, 0.7819], ["O", 0.3054, 0.3222, 0.8017], ["Tb", 0.8645, 0.9794, 0.7011], ["Be", 0.9954, 0.32, 0.9354], ["O", 0.282, 0.8792, 0.9927], ["O", 0.6496, 0.4411, 0.0485], ["O", 0.6968, 0.429, 0.4357], ["O", 0.8727, 0.9987, 0.4949]]}, "structure_after_r2scan": {"lattice_angstrom": [[11.083, 0.047, 0.25], [0.047, 11.081, -0.044], [0.25, -0.044, 11.024]], "sites_fractional": [["Tb", 0.2333, 0.6193, 0.2153], ["Be", 0.974, 0.3568, 0.1289], ["Tb", 0.4908, 0.1956, 0.117], ["Be", 0.1988, 0.2238, 0.7713], ["Tb", 0.2477, 0.3437, 0.0145], ["O", 0.4103, 0.7887, 0.5101], ["O", 0.2384, 0.5628, 0.9994], ["O", 0.3662, 0.3199, 0.4087], ["Tb", 0.7469, 0.8268, 0.4273], ["Be", 0.8738, 0.3112, 0.7361], ["O", 0.8785, 0.8493, 0.2626], ["Be", 0.9713, 0.1495, 0.1395], ["O", 0.4132, 0.8953, 0.7716], ["O", 0.6776, 0.9279, 0.1302], ["Tb", 0.0857, 0.5519, 0.8642], ["Be", 0.0908, 0.1639, 0.5688], ["O", 0.0938, 0.7919, 0.1681], ["Be", 0.5601, 0.9444, 0.0614], ["O", 0.0183, 0.2562, 0.2293], ["Be", 0.3723, 0.3988, 0.2954], ["O", 0.7565, 0.6849, 0.0275], ["O", 0.4739, 0.0014, 0.1593], ["O", 0.289, 0.1755, 0.1383], ["Tb", 0.7088, 0.3829, 0.2348], ["O", 0.4036, 0.6866, 0.8615], ["O", 0.6573, 0.5854, 0.2669], ["Tb", 0.2072, 0.2309, 0.3164], ["O", 0.9309, 0.4009, 0.8307], ["Tb", 0.5941, 0.7229, 0.1278], ["O", 0.1389, 0.7611, 0.5622], ["O", 0.4462, 0.5989, 0.0851], ["Tb", 0.9203, 0.6679, 0.1696], ["Be", 0.5029, 0.4658, 0.0879], ["O", 0.8519, 0.6203, 0.3868], ["O", 0.8105, 0.2163, 0.3854], ["O", 0.7946, 0.3506, 0.6283], ["O", 0.2484, 0.0789, 0.7574], ["O", 0.3079, 0.8163, 0.2955], ["Be", 0.5037, 0.6798, 0.5153], ["Tb", 0.5053, 0.1725, 0.4488], ["O", 0.0838, 0.9599, 0.3457], ["Tb", 0.3088, 0.7148, 0.6944], ["Tb", 0.8031, 0.0913, 0.97], ["Be", 0.8495, 0.7752, 0.9555], ["Be", 0.3533, 0.5826, 0.4576], ["Tb", 0.2373, 0.9117, 0.4656], ["Be", 0.4173, 0.256, 0.7604], ["Be", 0.8247, 0.9348, 0.1562], ["Tb", 0.2952, 0.3959, 0.6035], ["O", 0.1507, 0.2602, 0.638], ["O", 0.7603, 0.826, 0.6217], ["Tb", 0.6211, 0.8299, 0.7849], ["O", 0.0553, 0.5786, 0.2936], ["Be", 0.9529, 0.2596, 0.3665], ["O", 0.4519, 0.361, 0.0054], ["O", 0.5284, 0.8472, 0.9734], ["Be", 0.4304, 0.7795, 0.3563], ["Be", 0.7423, 0.1275, 0.2804], ["O", 0.6405, 0.2071, 0.9798], ["O", 0.6369, 0.3897, 0.8216], ["O", 0.2638, 0.4098, 0.2165], ["O", 0.4834, 0.302, 0.6367], ["Be", 0.9342, 0.4988, 0.3244], ["Be", 0.0645, 0.7376, 0.6821], ["O", 0.8348, 0.8061, 0.8212], ["Be", 0.5956, 0.3471, 0.9527], ["Be", 0.8106, 0.3546, 0.4853], ["O", 0.5598, 0.8245, 0.3094], ["O", 0.4294, 0.5687, 0.5768], ["O", 0.0832, 0.024, 0.6001], ["O", 0.0344, 0.0076, 0.8388], ["Tb", 0.0497, 0.5765, 0.5061], ["O", 0.6758, 0.0178, 0.3549], ["Tb", 0.6258, 0.4781, 0.635], ["O", 0.186, 0.5438, 0.6857], ["Be", 0.1283, 0.0239, 0.732], ["Be", 0.9998, 0.0348, 0.4419], ["O", 0.6147, 0.2077, 0.2634], ["Tb", 0.6494, 0.1908, 0.7441], ["Tb", 0.2657, 0.9678, 0.1629], ["O", 0.3305, 0.079, 0.399], ["O", 0.7061, 0.6261, 0.7495], ["Be", 0.5948, 0.9518, 0.256], ["O", 0.9433, 0.3978, 0.4259], ["Be", 0.5282, 0.5462, 0.2919], ["Be", 0.7165, 0.5763, 0.4037], ["O", 0.4277, 0.6254, 0.3453], ["Be", 0.0195, 0.8735, 0.2606], ["O", 0.6569, 0.1155, 0.5633], ["Be", 0.7606, 0.092, 0.4668], ["O", 0.1099, 0.2291, 0.8913], ["O", 0.2351, 0.5276, 0.443], ["O", 0.8542, 0.1774, 0.7748], ["O", 0.9704, 0.6754, 0.97], ["Be", 0.3657, 0.6126, 0.9721], ["O", 0.8837, 0.8947, 0.0285], ["O", 0.6362, 0.6572, 0.499], ["Be", 0.8223, 0.717, 0.7071], ["O", 0.0573, 0.4148, 0.0229], ["O", 0.9517, 0.6584, 0.6717], ["O", 0.0418, 0.1743, 0.4418], ["O", 0.8429, 0.0812, 0.1795], ["Tb", 0.0809, 0.8527, 0.968], ["O", 0.074, 0.0571, 0.0696], ["O", 0.7007, 0.0051, 0.8146], ["O", 0.9131, 0.2477, 0.035], ["Be", 0.0794, 0.1026, 0.9373], ["O", 0.4624, 0.1366, 0.8091], ["O", 0.8878, 0.4583, 0.1939], ["Be", 0.396, 0.8315, 0.9089], ["O", 0.4983, 0.423, 0.2354], ["Tb", 0.7708, 0.5211, 0.9024], ["O", 0.1353, 0.7579, 0.7962], ["Be", 0.3764, 0.0318, 0.7832], ["O", 0.3012, 0.3224, 0.8005], ["Tb", 0.8726, 0.9777, 0.6972], ["Be", 0.9956, 0.3171, 0.9334], ["O", 0.2842, 0.8763, 0.9937], ["O", 0.6482, 0.446, 0.0497], ["O", 0.6977, 0.4333, 0.4384], ["O", 0.8699, 0.0025, 0.4896]]}, "run_times": ["r²SCAN and HSE06 on the channel's crystal in our DFT code (4 atoms): 11 s on 16 vCPUs (Intel Xeon).", "melt, quench and vibrations of the glass with PET-MAD, 6 runs (121 atoms): 1,075 to 2,117 s each on 4 vCPUs (Intel Xeon).", "r²SCAN relaxation of the glass in our DFT code, 6 runs (121 atoms): 95 to 369 s each on 16 vCPUs (AMD EPYC, Intel Xeon).", "levels of the glass in our DFT code, once with HSE06 and twice with dielectric-dependent PBE0, 6 runs (121 atoms): 212 to 403 s each on 16 vCPUs (AMD EPYC, Intel Xeon).", "melt and quench of the insulator on the channel with PET-MAD, 10 runs (298 atoms): 808 to 1,877 s each on 16 vCPUs (AMD EPYC, Intel Xeon).", "r²SCAN relaxation of the stack in our DFT code, 10 runs (388 atoms): 282 to 616 s each on 16 vCPUs (AMD EPYC, Intel Xeon)."]}